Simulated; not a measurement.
{"formula": "Mn2WAl", "space_group": "Fm-3m", "property": "magnetic ground state among collinear orders", "method": {"name": "r²SCAN", "program": "dft", "known_error": "On metals of V to Ni other than oxides and halides in our tests, it told rightly whether a magnet has a net moment or is an antiferromagnet in 82 of 96, made strong magnets' net moments 14% too large on average, and gave moments to 13 of 22 that have no magnetic order. Its competing phases and elements may have used one too. Put on one zero, their energies agreed within 0.13 meV per atom in nine of ten, but about one magnetic run in fifty ended in another state."}, "notes": ["The moments are spins alone, and a site's is that within a sphere whose radius is about 0.4 of its atom's shortest bond.", "The values with spin–orbit coupling rest on a further run, with no atom moved and the spins started along c. All the others leave it out.", "The polarisation is averaged over about 0.1 eV.", "Moments that are too large can reverse the polarisation's sign, as they do in iron.", "In our tests r²SCAN made most magnetic metals' net moments too large, a few by over half. A weak moment can be several times too large, and even a large one may not be real.", "The magnetic orders were compared without spin–orbit coupling, which is strong on W, and can change which is lowest.", "r²SCAN's large moments on Mn made several metals' volumes over 5% too large in our tests."], "caution": "Some of these results are doubtful; see the notes after them.", "structure": {"cell": {"a": 6.11}, "sites": [["Mn", "8c", 0.25, 0.25, 0.25], ["W", "4a", 0, 0, 0], ["Al", "4b", 0.5, 0.5, 0.5]], "relaxed_in": "r²SCAN", "starting_structure": "a calculated one from the Open Quantum Materials Database"}, "values": {"magnetic_order": "ferrimagnetic", "kind_of_order_is_decided_in_this_method": true, "net_moment_μB_per_formula_unit": 5.16, "magnetisation_T": 1.05, "site_moments_μB": {"Mn": 3.23, "W": -0.94, "Al": -0.05}, "spin_polarisation_at_fermi_level_percent": 4, "with_spin_orbit": {"sizes_of_spin_moments_μB": {"Mn": 3.23, "W": 0.92}, "net_spin_moment_μB_per_formula_unit": 5.17}, "without_it_on_the_same_k_points": {"sizes_of_spin_moments_μB": {"Mn": 3.23, "W": 0.94}, "net_spin_moment_μB_per_formula_unit": 5.16}, "list_of_orders": [{"order": "parallel spins on Mn with W opposed", "energy_meV_per_magnetic_atom": 0}, {"order": "spins opposed in half of the Mn–Mn pairs at 3.06 Å", "energy_meV_per_magnetic_atom": 120}, {"order": "spins opposed in 1/3 of the Mn–Mn pairs at 3.06 Å", "energy_meV_per_magnetic_atom": 120}, {"order": "spins opposed in 2/3 of the Mn–Mn pairs at 3.06 Å", "energy_meV_per_magnetic_atom": 157}]}, "ground_state": {"method": "r²SCAN", "program": "dft", "energy_above_hull_meV_per_atom": 93}, "notes_on_the_results": {"notes": ["By their coarse meshes of k-points, the list's energies can be several meV off.", "This is the lowest state found from seven collinear starts. The list's distances and energies, per Mn, are from rougher runs with fewer k-points, on the structure relaxed from parallel spins. With the two compared states relaxed and with the full k-points, the best other state of short period whose large spins aren't parallel (spins opposed in 2/3 of the pairs at 3.06 Å) lies 117 meV per Mn higher. An order that turns over less often, as with two layers up and two down, or unevenly, as with one spin in four, lies closer to parallel spins, at +91 meV per Mn with the full k-points, but isn't counted as the best other state. The list leaves out further states, from +244 up.", "The best other state, which lay at +157 meV per Mn in the rougher runs, has relaxed into a structure that differs from the ground state's by a strain of up to 3.5%. A start with parallel spins that is relaxed from there reaches no clearly lower form."]}}